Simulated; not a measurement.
{"formula": "Y4InAl3", "space_group": "P4/mmm", "property": "electric field gradients and quadrupole couplings", "method": {"name": "r²SCAN", "program": "dft", "known_error": "In our tests on 74 crystals, 83 quadrupole couplings of various elements lay typically 10% from the measured ones, and within 25% four times in five, though small ones can be far off."}, "notes": ["The gradients are for atoms at rest. Vzz is the tensor's principal value of largest size. A coupling is the size of eQVzz/h, for the isotope's tabulated quadrupole moment Q (Stone, IAEA, INDC(NDS)-0833, 2021). A site's number counts its element's sites in the structure's order.", "Spin–orbit coupling is left out, which can move the gradients at and beside In. In our tests it moved some heavy elements' by next to nothing, and Bi's in Bi₂Se₃ by over half."], "caution": "Some of these results are doubtful; see the notes after them.", "structure": {"cell": {"a": 3.627, "c": 14.694}, "sites": [["Y", "2g", 0, 0, 0.1346], ["Y", "2g", 0, 0, 0.3793], ["In", "1c", 0.5, 0.5, 0], ["Al", "1d", 0.5, 0.5, 0.5], ["Al", "2h", 0.5, 0.5, 0.2573]], "relaxed_in": "r²SCAN", "starting_structure": "a calculated one from the Alexandria database"}, "values": {"sites": {"Y1": {"Vzz_1e21_V_per_m2": 0.18, "asymmetry": 0.0}, "Y2": {"Vzz_1e21_V_per_m2": 0.16, "asymmetry": 0.0}, "In": {"Vzz_1e21_V_per_m2": -1.08, "asymmetry": 0.0, "isotope": "115In", "quadrupole_coupling_size_MHz": 20.1, "highest_NQR_line_MHz": 3.35}, "Al1": {"Vzz_1e21_V_per_m2": 0.11, "asymmetry": 0.0, "Vzz_axis": "along c", "isotope": "27Al", "quadrupole_coupling_size_MHz": 0.391, "highest_NQR_line_MHz": 0.117}, "Al2": {"Vzz_1e21_V_per_m2": -0.12, "asymmetry": 0.0, "Vzz_axis": "along c", "isotope": "27Al", "quadrupole_coupling_size_MHz": 0.422, "highest_NQR_line_MHz": 0.127}}}, "ground_state": {"method": "r²SCAN", "program": "dft", "energy_above_hull_meV_per_atom": 57, "magnetic_order": "none"}, "notes_on_the_results": {"notes": ["At Al2, a coarser mesh of k-points changes the gradient by 6%.", "By Löwdin's projections, Al1's p orbital along the axis of Vzz holds 0.76 electrons, and the two across it 0.77 each on average; Al2's p orbital along the axis of Vzz holds 0.77 electrons, and the two across it 0.77 each on average. These counts move charge from anions to cations, so they compare only between sites with like neighbours, and to about 0.03 electron. In our tests an imbalance of under 0.2 electron followed the gradient poorly.", "At Y1, Y2 and In, a coarser mesh of k-points may change the gradient by up to a quarter, or by 0.04 × 10²¹ V/m² where it is small."]}, "run_times": {"this_property": ["r²SCAN single point with electric field gradients (8 atoms, 2,048 k-points): 9 s on 16 vCPUs (AMD EPYC).", "r²SCAN single point with electric field gradients (8 atoms, 972 k-points): 18 s on 4 vCPUs (AMD EPYC).", "r²SCAN single point (8 atoms, 484 k-points): 15 s on 4 vCPUs (AMD EPYC).", "Together these used 4.6 vCPU-minutes."]}}